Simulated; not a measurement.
{"formula": "Li3PO4", "space_group": "Pmn2_1", "property": "point defect", "of": {"defect": "Mn on Li's site", "site": ["Li", "4b", 0.2473, 0.3272, 0.5009]}, "method": {"name": "r²SCAN supercell at one k-point, searched from several starting structures in PBEsol, corrected for its size, and set against HSE06's band edges", "program": "VASP 6.6.1, with our DFT code for the band edges and the permittivity, and pydefect 0.10.1 for the correction", "known_error": "Twenty-nine levels of Ti to Cu, nearly all in tetrahedral semiconductors, were 0.2 eV from measured ones on average, but both in gaps of over 3.5 eV were 0.8 too high; formation energies were 0.5 eV off for Schottky and Frenkel pairs, nearly all in halides, and a like calculation of neutral oxygen vacancies was 0.8 eV off."}, "notes": ["Charges from +4 to −4 were calculated, in a supercell of 128 atoms whose images lie 11.4 Å apart. There, at one mean-value k-point, away from Γ, VASP relaxed 56 defect structures with PBEsol, and then, with r²SCAN, the best at each charge that the defect held. A relaxation stops, often at its first step in the second functional, once it is predicted to gain under 4 meV more in the first or 8 meV in the second, and that gain is counted. One that runs out of steps may have up to 50 meV left. The size correction (after Kumagai and Oba) uses a static permittivity of 5.0 to 5.7 by axis.", "The remaining notes are on the crystal's structure and ground state.", "The gap in r²SCAN is typically 20 to 30% too narrow, by our tests."], "caution": "Some of these results are doubtful; see the notes after them.", "values": {"host_band_gap_eV": 8.01, "stable_charges": [2, 1, -1, -2], "further_charges_may_be_stable": true, "transition_levels": [{"charges": "+2/+1", "above_valence_band_eV": 1.18, "below_conduction_band_eV": 6.83}, {"charges": "+1/-1", "above_valence_band_eV": 6.09, "below_conduction_band_eV": 1.92}, {"charges": "-1/-2", "above_valence_band_eV": 7.59, "below_conduction_band_eV": 0.42}], "formation_energy_with_fermi_level_at_valence_band_top_eV": {"+3": -3.94, "+2": -4.45, "+1": -3.27, "0": 2.83, "-1": 8.91, "-2": 16.5, "-3": 25.07}, "formation_energy_with_fermi_level_in_mid_gap_eV": 0.74, "growth_for_these_energies": {"favours_the_defect": "most", "chemical_potentials_from_elements_at_0_K_eV": {"Mn": -0.38, "Li": -2.03}, "in_equilibrium_with": ["solid MnO from the Materials Project", "solid Mn₂P (structure by analogy)", "solid LiMnPO₄ from the Materials Project"]}, "unpaired_electrons": {"+2": 4, "+1": 5, "-1": 5, "-2": 4}, "capture_of_a_carrier": {"charge_before": -1, "captures": "hole", "zero_phonon_line_eV": 6.08, "relaxation_energy_eV": 2.08, "mean_phonon_energy_meV": null, "huang_rhys_factor": null, "classical_barrier_to_nonradiative_capture_eV": null, "emission_peak_if_radiative_eV": 4.0, "emission_width_at_300_K_eV": 0.91}}, "structure": {"cell": {"a": 6.086, "b": 5.213, "c": 4.83}, "sites": [["Li", "2a", 0, 0.1581, 0], ["Li", "4b", 0.2473, 0.3272, 0.5009], ["P", "2a", 0, 0.8254, 0.509], ["O", "2a", 0, 0.1065, 0.4072], ["O", "2a", 0, 0.8198, 0.8285], ["O", "4b", 0.2082, 0.6865, 0.4026]], "relaxed_in": "r²SCAN", "starting_structure": "a measured one from the Crystallography Open Database"}, "ground_state": {"method": "r²SCAN", "program": "our DFT code", "energy_above_hull_meV_per_atom": 0, "magnetic_order": "none"}, "notes_on_the_results": {"notes": ["Aligned by the mean electrostatic potential, HSE06's valence-band top lies 0.87 eV below r²SCAN's, and its conduction-band bottom 0.32 eV above r²SCAN's, whose gap is 6.82 eV with the supercell's settings. Unless it is said below, a deep level stays put while those edges move, so its depth changes by that edge's shift.", "The level (+1/−1) takes more than one electron at once, but there the charge 0 lies 0.01 eV higher, so near that a negative U isn't shown.", "At a charge of +2, with four unpaired electrons and 95% of the atoms' spin on one Mn, it has 5 O at 1.92 to 2.02 Å, where Li had 4 O at 1.91 to 1.96 Å, and lies 0.3 Å off the site. At a charge of +1, with five unpaired electrons and 95% of the atoms' spin on one Mn, it has 4 O at 2.00 to 2.03 Å, where Li had 4 O at 1.91 to 1.96 Å. At a charge of −1, with five unpaired electrons and 93% of the atoms' spin on one Mn, it has 3 O at 1.88 to 2.17 Å, where Li had 4 O at 1.91 to 1.96 Å (of which 1 O is now 2.32 Å away), and lies 0.4 Å off the site, and one O atom has moved 1.7 Å off its site. At a charge of −2, with four unpaired electrons and 93% of the atoms' spin on one Mn, it has 2 O at 1.89 to 2.20 Å and 1 P at 2.28 Å, where Li had 4 O at 1.91 to 1.96 Å (of which 2 O are now 2.34 to 2.61 Å away), and lies 0.6 Å off the site, and one O atom has moved 1.7 Å off its site.", "At a charge of −1 the defect can capture a hole from the valence-band top, which frees 6.08 eV. The atoms then rearrange, by 8.5 amu^½ Å in mass-weighted distance, and give 2.08 eV to phonons, so the emission peaks at 4.00 eV. Of that relaxation, 0.39 eV is the correction for the cell's size, mostly for the ions' polarisation beyond it. The motion and its forces are only those within the cell. An atom moves by 1.5 Å or more, so that distance is too long if a like site lies nearer. By the forces that set off that motion, the phonons' mean energy is 58 meV, and so the Huang–Rhys factor is 36. That makes the band 0.82 eV wide at half its height in the cold, and 0.91 eV at 300 K. The two states' parabolas cross 1.9 eV up, which is the classical barrier to capture without light. Any error in HSE06's gap passes into these energies. This capture is at the level (0/−1), 6.08 eV above the valence-band top and 1.93 eV below the conduction-band bottom. That isn't among the levels above, since the state at a charge of 0 misses being stable by 0.01 eV where it comes nearest. In that state, with four unpaired electrons and 97% of the atoms' spin on one Mn, it has 4 O at 1.97 to 2.31 Å, where Li had 4 O at 1.91 to 1.96 Å, and lies 0.4 Å off the site. One pair of parabolas doesn't describe so long a move, so the phonons' energy, the Huang–Rhys factor and the barrier can't be trusted. This isn't the light of a transition within Mn's own d or f shells, which wasn't calculated. The hole is taken from its band's edge, though by this method it first traps itself in this crystal, by 0.95 eV, which would lower the zero-phonon line by as much. In our tests in GaN, this method's emission peaks were 0.15 to 0.9 eV too low.", "At a charge of +4 and −1 at least one starting structure didn't settle, or rearranged the whole cell, and is left out. It didn't settle on every site, so a lower one may have been missed. Where Mn has a partly filled d or f shell, its levels are less sure, since r²SCAN misplaces such a shell.", "With the Fermi level at the valence-band top, the formation energy is −1.20 eV at a charge of +4 and 34.76 eV at −4. By these runs those charges are never stable, and in a larger cell the defect may not keep them.", "O₂ is taken as no richer than at 1000 K and 1 bar, and all else is at 0 K. Elemental Mn is taken as antiferromagnetic, body-centred cubic δ-Mn. That came out below α-Mn, the real form at room temperature, in the collinear magnetic orders that we calculated. With the Fermi level less than 3.27 eV above the valence-band top its energy is below zero, so it would form until it had pushed the Fermi level back.", "The size correction reaches 3.3 eV, so the energy at a charge of +3, +2 and −3 is less sure. Only the nearest neighbours are listed, so longer bonds may be left out. HSE06 often makes so wide a gap too narrow, by a few tenths of an eV or, in the widest, by over 2 eV, so levels may lie further from one edge or both than is given, and one just inside the true gap may be missed. The edges' error also passes into the formation energies of charged states, and of those with a shallow or localised carrier."]}, "run_times": {"this_property": ["Our DFT code, r²SCAN single point (16 atoms, 72 k-points): 5 s on 4 vCPUs (AMD EPYC 9R45).", "Our DFT code, HSE06 single point with band energies (16 atoms, 36 k-points, bands at 4 k-points): 35 s on 16 vCPUs (AMD EPYC).", "Our DFT code, r²SCAN single point with band energies (16 atoms, 108 k-points, bands at 4 k-points): 9 s on 4 vCPUs (AMD EPYC).", "Our DFT code, r²SCAN DFPT Γ-point phonons, permittivity and Born charges with their ground state (16 atoms, 72 k-points, further k-points of its own for the field's response): 23 s on 16 vCPUs (AMD EPYC).", "pydefect, finite-size charge corrections, 55 runs: 1 to 3 s each on 4 vCPUs, summing to 2.1 min.", "Its runs, timed or not, include those on the perfect crystal, and any on an element, but not those behind its hull of competing phases."]}}